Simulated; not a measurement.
{"formula": "Zr6Rh7Al16", "space_group": "Fm-3m", "property": "phonon spectrum", "method": {"name": "harmonic phonons by finite displacements in r²SCAN", "program": "Our DFT code for the forces and phonopy 4.13 for the interpolation, with our own scripts for the force constants and sums", "known_error": "In our tests of r²SCAN, 11 of 136 crystals with a measured structure had an imaginary mode, and in 7 crystals whose lowest mode was at 20i to 73i cm⁻¹, VASP's lay within 9 cm⁻¹ of it."}, "notes": ["The force constants are from frozen waves at 3 distinct wavevectors, on a superlattice that is at least 17 Å across.", "The electrons are smeared by 0.15 eV, which weakens any anomaly that comes from the Fermi surface.", "The zone's boundary is listed only where a wave doubles the cell.", "The k-points can move a metal's low modes far: in our tests a denser mesh raised one by half in one metal, and made a large imaginary one real in another.", "The spectrum is that of this magnetic state, and weak moments that the real metal lacks could hide an instability.", "The dispersion's lines are in the reciprocal axes of the conventional cell, and run from Γ up to the wave that doubles the primitive cell. A point with * is interpolated, which is least sure for the lowest branches, and can make a real mode imaginary.", "A negative frequency is an imaginary one."], "caution": "Some of these results are doubtful; see the notes after them.", "values": {"has_imaginary_modes": true, "most_imaginary_frequency_cm-1": -37, "most_imaginary_at": "X", "highest_frequency_cm-1": 396, "optical_frequencies_at_gamma_cm-1": [45, 45, 97, 97, 97, 109, 109, 109, 121, 121, 121, 126, 126, 126, 139, 139, 139, 146, 146, 154, 162, 162, 162, 170, 170, 170, 171, 171, 171, 176, 176, 176, 177, 177, 177, 188, 213, 213, 218, 218, 218, 226, 236, 237, 237, 237, 244, 244, 244, 260, 260, 260, 262, 262, 275, 275, 275, 279, 279, 279, 287, 287, 287, 296, 296, 296, 307, 347, 347, 347, 360, 361, 361, 361, 365, 365, 370, 370, 384, 384, 384, 385, 385, 385], "frequencies_at_zone_boundary_cm-1": {"X": [-37, 69, 92, 92, 99, 99, 100, 100, 101, 113, 123, 123, 125, 127, 127, 127, 130, 130, 134, 136, 139, 139, 143, 143, 149, 149, 149, 150, 153, 153, 154, 164, 167, 178, 178, 184, 184, 184, 187, 209, 214, 222, 227, 227, 231, 237, 240, 240, 242, 244, 244, 252, 258, 259, 259, 261, 263, 263, 269, 272, 272, 287, 287, 288, 288, 290, 295, 295, 308, 322, 333, 342, 347, 347, 350, 352, 352, 366, 369, 375, 377, 380, 385, 385, 390, 390, 396], "L": [28, 28, 73, 73, 87, 87, 104, 115, 115, 116, 116, 122, 123, 123, 128, 128, 130, 135, 135, 137, 138, 141, 144, 144, 151, 151, 151, 154, 154, 162, 162, 165, 173, 173, 175, 178, 183, 188, 188, 218, 218, 221, 221, 222, 234, 235, 236, 236, 245, 245, 248, 252, 255, 255, 255, 262, 262, 267, 276, 280, 281, 281, 283, 283, 286, 286, 295, 295, 299, 329, 338, 348, 348, 348, 348, 352, 354, 371, 371, 371, 371, 383, 386, 386, 386, 386, 394]}, "dispersion_cm-1": {"(ζ, 0, 0)": {"ζ = 0": [0, 0, 0, 45, 45, 97, 97, 97, 109, 109, 109, 121, 121, 121, 126, 126, 126, 139, 139, 139, 146, 146, 153, 161, 161, 161, 170, 170, 170, 171, 171, 171, 176, 176, 176, 177, 177, 177, 188, 213, 213, 218, 218, 218, 226, 236, 237, 237, 237, 243, 243, 243, 260, 260, 260, 262, 262, 275, 275, 275, 279, 279, 279, 287, 287, 287, 296, 296, 296, 307, 347, 347, 347, 360, 361, 361, 361, 365, 365, 370, 370, 384, 384, 384, 385, 385, 385], "ζ = 1/2*": [5, 52, 52, 52, 82, 101, 101, 107, 108, 108, 113, 122, 122, 126, 126, 128, 129, 133, 136, 136, 137, 145, 148, 148, 149, 155, 157, 157, 161, 166, 166, 172, 173, 176, 176, 181, 183, 183, 188, 210, 213, 221, 223, 223, 229, 237, 242, 242, 243, 243, 243, 248, 255, 256, 256, 259, 263, 272, 274, 274, 278, 282, 283, 283, 288, 288, 296, 296, 299, 317, 344, 347, 347, 348, 354, 357, 357, 368, 368, 370, 376, 381, 384, 384, 388, 388, 391], "ζ = 1": [-37, 69, 92, 92, 99, 99, 100, 100, 101, 113, 123, 123, 125, 127, 127, 127, 130, 130, 134, 136, 139, 139, 143, 143, 149, 149, 149, 150, 153, 153, 154, 164, 167, 178, 178, 184, 184, 184, 187, 209, 214, 222, 227, 227, 231, 237, 240, 240, 242, 244, 244, 252, 258, 259, 259, 261, 263, 263, 269, 272, 272, 287, 287, 288, 288, 290, 295, 295, 308, 322, 333, 342, 347, 347, 350, 352, 352, 366, 369, 375, 377, 380, 385, 385, 390, 390, 396]}, "(ζ, ζ, 0)": {"ζ = 0": [0, 0, 0, 45, 45, 97, 97, 97, 109, 109, 109, 121, 121, 121, 126, 126, 126, 139, 139, 139, 146, 146, 153, 161, 161, 161, 170, 170, 170, 171, 171, 171, 176, 176, 176, 177, 177, 177, 188, 213, 213, 218, 218, 218, 226, 236, 237, 237, 237, 243, 243, 243, 260, 260, 260, 262, 262, 275, 275, 275, 279, 279, 279, 287, 287, 287, 296, 296, 296, 307, 347, 347, 347, 360, 361, 361, 361, 365, 365, 370, 370, 384, 384, 384, 385, 385, 385], "ζ = 1/2*": [24, 30, 67, 71, 100, 102, 102, 103, 110, 110, 122, 123, 124, 125, 125, 130, 132, 133, 133, 135, 136, 144, 144, 146, 148, 148, 149, 154, 156, 161, 164, 172, 173, 174, 176, 177, 182, 187, 189, 213, 218, 219, 222, 223, 232, 236, 240, 241, 242, 245, 248, 250, 254, 255, 258, 259, 263, 267, 270, 280, 280, 280, 283, 285, 286, 289, 294, 295, 302, 324, 340, 345, 348, 349, 350, 352, 353, 368, 370, 373, 375, 381, 386, 386, 387, 388, 394], "ζ = 1": [-37, 69, 92, 92, 99, 99, 100, 100, 101, 113, 123, 123, 125, 127, 127, 127, 130, 130, 134, 136, 139, 139, 143, 143, 149, 149, 149, 150, 153, 153, 154, 164, 167, 178, 178, 184, 184, 184, 187, 209, 214, 222, 227, 227, 231, 237, 240, 240, 242, 244, 244, 252, 258, 259, 259, 261, 263, 263, 269, 272, 272, 287, 287, 288, 288, 290, 295, 295, 308, 322, 333, 342, 347, 347, 350, 352, 352, 366, 369, 375, 377, 380, 385, 385, 390, 390, 396]}, "(ζ, ζ, ζ)": {"ζ = 0": [0, 0, 0, 45, 45, 97, 97, 97, 109, 109, 109, 121, 121, 121, 126, 126, 126, 139, 139, 139, 146, 146, 153, 161, 161, 161, 170, 170, 170, 171, 171, 171, 176, 176, 176, 177, 177, 177, 188, 213, 213, 218, 218, 218, 226, 236, 237, 237, 237, 243, 243, 243, 260, 260, 260, 262, 262, 275, 275, 275, 279, 279, 279, 287, 287, 287, 296, 296, 296, 307, 347, 347, 347, 360, 361, 361, 361, 365, 365, 370, 370, 384, 384, 384, 385, 385, 385], "ζ = 1/4*": [30, 30, 47, 47, 76, 100, 101, 101, 110, 110, 113, 119, 124, 124, 126, 126, 127, 136, 136, 138, 141, 141, 148, 153, 158, 158, 159, 160, 160, 168, 168, 168, 174, 174, 174, 178, 185, 185, 188, 214, 214, 220, 222, 222, 232, 234, 238, 238, 241, 241, 243, 250, 256, 256, 258, 263, 263, 272, 274, 277, 277, 282, 282, 283, 286, 286, 296, 296, 298, 317, 346, 346, 349, 351, 355, 355, 359, 368, 368, 372, 372, 383, 385, 385, 386, 386, 390], "ζ = 1/2": [28, 28, 73, 73, 87, 87, 104, 115, 115, 116, 116, 122, 123, 123, 128, 128, 130, 135, 135, 137, 138, 141, 144, 144, 151, 151, 151, 154, 154, 162, 162, 165, 173, 173, 175, 178, 183, 188, 188, 218, 218, 221, 221, 222, 234, 235, 236, 236, 245, 245, 248, 252, 255, 255, 255, 262, 262, 267, 276, 280, 281, 281, 283, 283, 286, 286, 295, 295, 299, 329, 338, 348, 348, 348, 348, 352, 354, 371, 371, 371, 371, 383, 386, 386, 386, 386, 394]}}, "density_of_states": {"bin_width_cm-1": 20, "percent_of_modes": [0, 1, 1, 1, 3, 5, 13, 9, 7, 4, 3, 7, 10, 6, 8, 1, 2, 7, 5, 6], "percent_imaginary": 0.5}, "mean_frequency_cm-1": null, "zero_point_energy_meV_per_atom": null, "vibrational_entropy_J_per_K_mol_atoms": null, "isochoric_heat_capacity_J_per_K_mol_atoms": null}, "structure": {"cell": {"a": 12.273}, "sites": [["Zr", "24e", 0.3102, 0, 0], ["Rh", "4a", 0, 0, 0], ["Rh", "24d", 0, 0.25, 0.25], ["Al", "32f", 0.1195, 0.1195, 0.1195], ["Al", "32f", 0.3355, 0.3355, 0.3355]], "relaxed_in": "r²SCAN", "starting_structure": "a calculated one from the Materials Project"}, "ground_state": {"method": "r²SCAN", "program": "our DFT code", "energy_above_hull_meV_per_atom": 0, "magnetic_order": "ferromagnetic", "kind_of_order_is_decided_in_this_method": false}, "notes_on_the_results": {"notes": ["The imaginary modes weren't calculated again with more k-points, although too few can make one where the bands are steep.", "There are imaginary modes at 1 of the 3 wavevectors that were calculated. The lowest calculated mode is 37i cm⁻¹ at X. It has 76% of its kinetic energy on Zr and 16% on Rh, and moves the atoms mostly across the wavevector. Zr moves furthest. So in r²SCAN the crystal would distort at 0 K, but that functional can invent such a mode in a magnetic metal. In our test it gave a stable ferromagnet (hcp Co) a mode of about 250i cm⁻¹ in two codes, where PBEsol has a real one at 266 cm⁻¹.", "The sums over the modes don't count as values, since they need every mode to be real. With every imaginary mode, which is 0.5% of all, taken as a real one of the same size, the sums over the zone give a mean frequency of 224 cm⁻¹, a zero-point energy of 41.6 meV per atom, and at 298 K an entropy of 27.3 and a heat capacity of 22.4 J/(K·mol of atoms). The lowest gap in the spectrum runs from 189 to 209 cm⁻¹.", "The forces are those of its calculated ferromagnetic order at 0 K.", "The remaining notes are on the crystal's structure and ground state.", "The magnetic order is undecided, since a rougher run with opposed spins, which are slight within the atomic spheres, ended near or below parallel spins and wasn't followed up. DFT often gives a metal weak moments that the real one lacks, so this one's may not be real."]}, "run_times": {"this_property": ["Our DFT code, r²SCAN single point, 28 runs (spin-polarised): from 30 s (29 atoms, 128 k-points) to 8.3 min (58 atoms, 64 k-points) on 16 vCPUs, summing to 2.1 h.", "phonopy, phonon spectrum and thermal properties from given force constants (29 atoms): 3 s on 4 vCPUs (Intel Xeon).", "phonopy, phonon density of states from given force constants (29 atoms): 3 s on 4 vCPUs (Intel Xeon).", "phonopy, phonon dispersion from given force constants (29 atoms): 2 s on 4 vCPUs (Intel Xeon).", "Together these used 34 vCPU-hours."]}}